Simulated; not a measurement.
{"formula": "Y2MoO6", "space_group": "C2/c", "property": "Bader charges", "method": {"name": "r²SCAN, with Bader's analysis of the density", "program": "our DFT code", "known_error": "In our tests on over 100 crystals, our DFT code's and VASP's mean charges of an element differed by 0.01 e in the median, and by about 0.3 e at most, in perchlorates, where our DFT code's match a calculation with all the electrons."}, "notes": ["Sites are numbered by element in the order of the structure's list, and are given only where an element's atoms differ by 0.05 e or more.", "A Bader charge is not an oxidation state: in a salt it's usually smaller, and in an alloy it also counts how the atoms share the space.", "Our own script averages the atoms' charges, and gives any maximum of the density on a bond between two like atoms of a non-metal or metalloid to those atoms.", "The remaining notes are on the crystal's structure and ground state.", "The gap in r²SCAN is typically 20 to 30% too narrow, by our tests."], "values": {"mean_charges_e": {"Y": 2.28, "Mo": 2.81, "O": -1.23}, "charges_of_unlike_sites_e": {"O1": -1.39, "O2": -1.12, "O3": -1.43, "O4": -1.14, "O5": -1.16, "O6": -1.12}, "mean_basin_volumes_Å3": {"Y": 12.2, "Mo": 9.3, "O": 13.5}}, "structure": {"cell": {"a": 16.381, "b": 11.032, "c": 5.353, "beta": 108.41}, "sites": [["Y", "4e", 0, 0.1077, 0.25], ["Y", "4e", 0, 0.6358, 0.25], ["Y", "8f", 0.1679, 0.1162, 0.8789], ["Mo", "8f", 0.1545, 0.3594, 0.4399], ["O", "8f", 0.0722, 0.2355, 0.5838], ["O", "8f", 0.08, 0.4682, 0.4872], ["O", "8f", 0.0917, 0.0187, 0.0787], ["O", "8f", 0.106, 0.2801, 0.1339], ["O", "8f", 0.2281, 0.296, 0.7408], ["O", "8f", 0.2354, 0.4482, 0.3643]], "relaxed_in": "r²SCAN", "starting_structure": "a measured one from the Crystallography Open Database"}, "ground_state": {"method": "r²SCAN", "program": "our DFT code", "energy_above_hull_meV_per_atom": 0, "magnetic_order": "none"}, "run_times": {"this_property": ["Our DFT code, r²SCAN single point with Bader charges (36 atoms, 105 k-points): 33 s on 16 vCPUs (AMD EPYC)."]}}